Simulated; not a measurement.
{"formula": "Zr3AlB4", "space_group": "Pmmm", "property": "orbital make-up of the electronic states", "method": {"name": "r²SCAN, with Löwdin's projections of the states", "program": "our DFT code", "known_error": "In our tests on 61 crystals, our DFT code and VASP agreed within 0.05 eV on a centre and 1 point on a share nine times in ten, but another choice of orbitals often changes a share by 10 to 60% of itself, and typically moves a centre by 0.1 eV, or by 0.3 for an early metal's d and 0.7 for a metal's p."}, "notes": ["Our DFT code projects the states on free atoms' orbitals, made orthogonal by Löwdin's method, and our own script averages over energy, so counts and shares are approximate.", "A shell's centre is the mean energy of the middle 80% of its filled states, over all its element's atoms, and its marks are the means around their 10% and 90% points. Its count includes its share of the bonds, so a formally empty shell has one too.", "Energies are from the Fermi level, and states are counted down to −17 eV. A shell may have gaps between its marks, so its centre is a mean and needn't be a level. Weight in a distant band can pull a mark far out, and the centre too.", "Densities of states are of both spins, and are converged to about 5%, except beside narrow peaks and in dips. Those at the Fermi level are averaged over about 0.1 eV, so beside a steep edge they take in its tail.", "The rest of the states lies in shells that aren't named, such as most elements' outer s, or in no orbital, as between the atoms. Most metals' empty p shells aren't projected on, so their neighbours' counts and shares take in part of that weight."], "values": {"filled_shells": {"Zr 4d": {"electrons_per_atom": 3.0, "centre_eV": -3.16, "lower_mark_eV": -7.7, "upper_mark_eV": -0.9}, "Al 3p": {"electrons_per_atom": 2.1, "centre_eV": -3.41, "lower_mark_eV": -7.1, "upper_mark_eV": -1.6}, "B 2p": {"electrons_per_atom": 2.5, "centre_eV": -4.41, "lower_mark_eV": -8.7, "upper_mark_eV": -2.0}}, "states_at_the_fermi_level_per_eV_per_atom": 0.26, "mean_states_per_eV_per_atom_in_ranges_from_the_fermi_level": {"−1.5 to 0 eV": 0.2, "−0.3 to 0 eV": 0.2, "0 to 0.3 eV": 0.31, "0 to 1.5 eV": 0.39}, "shares_at_the_fermi_level_percent": {"Zr 4d": 68, "B 2p": 16, "Al 3p": 9, "the rest": 6}, "states_at_the_fermi_level_per_eV_per_atom_of_its_element": {"Zr 4d": 0.47, "Al 3p": 0.19, "B 2p": 0.084}}, "structure": {"cell": {"a": 3.18, "b": 3.585, "c": 8.684}, "sites": [["Zr", "1a", 0, 0, 0], ["Zr", "2s", 0.5, 0, 0.3096], ["Al", "1g", 0, 0.5, 0.5], ["B", "2r", 0, 0.5, 0.2112], ["B", "2t", 0.5, 0.5, 0.1087]], "relaxed_in": "r²SCAN", "starting_structure": "a calculated one from the Open Quantum Materials Database"}, "ground_state": {"method": "r²SCAN", "program": "our DFT code", "energy_above_hull_meV_per_atom": 73, "magnetic_order": "none"}, "notes_on_the_results": {"notes": ["Within 1.5 eV of the Fermi level the density of states, per eV and atom and averaged over about 0.1 eV, is highest (0.51) at +1.00 eV. It stays above half of that from −0.03 to +1.33 eV. Within 1.5 eV of the Fermi level it is lowest (0.16) at −0.45 eV."]}, "run_times": {"this_property": ["Our DFT code, r²SCAN single point with density of states (8 atoms, 440 k-points, 3,024-point k-mesh for the density of states): 11 s on 16 vCPUs (AMD EPYC)."]}}